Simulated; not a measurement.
{"formula": "GaAl3O6", "space_group": "P-1", "property": "a calculation that gave no result", "of": {"calculation": "a search for hops in a learned potential", "settings": {"ion": "Al", "by": "vacancy"}}, "method": {"name": "a search for hops in a learned potential, for the crystal as relaxed in r²SCAN", "program": "UPET 0.3.1, and the DFT code"}, "notes": ["The remaining notes are on the crystal's structure and ground state.", "The gap in r²SCAN is typically 20 to 30% too narrow, by our tests."], "caution": "Some of these results are doubtful; see the notes after them.", "structure": {"cell": {"a": 5.67, "b": 5.864, "c": 6.13, "alpha": 76.17, "beta": 76.28, "gamma": 89.99}, "sites": [["Ga", "2i", 0.2041, 0.2051, 0.181], ["Al", "2i", 0.2035, 0.7043, 0.1822], ["Al", "2i", 0.3173, 0.0799, 0.6822], ["Al", "2i", 0.3179, 0.579, 0.6813], ["O", "2i", 0.1093, 0.3299, 0.6803], ["O", "2i", 0.1165, 0.8329, 0.6678], ["O", "2i", 0.2577, 0.5078, 0.003], ["O", "2i", 0.2586, 0.9907, 0.0034], ["O", "2i", 0.433, 0.6613, 0.3453], ["O", "2i", 0.4389, 0.1643, 0.3518]], "relaxed_in": "r²SCAN", "starting_structure": "an ordered model of a disordered alloy, made by putting other elements into a structure from the Materials Project or the Crystallography Open Database and relaxing it with the learned potential PET-OMat"}, "ground_state": {"method": "r²SCAN", "program": "dft", "energy_above_hull_meV_per_atom": 12, "magnetic_order": "none"}, "notes_on_the_results": {"notes": ["No barrier is given for Al by vacancies, since the search in the learned potential failed to reach the saddle of a hop that may decide the barrier, and a second search, in PET-OMat, gave no sound path either. So DFT had no sound path to calculate. The search ran in the learned potential PET-MAD, in a supercell of 80 atoms that repeats every 8.4 Å, with the crystal's lattice held. The vacancy and its saddles were then relaxed again in a cell of 320 atoms (13.6 Å), whose energies are given. The potential has no notion of charge. The vacancy is lowest at Al2. It is 0.06 eV higher at Al3; 0.40 eV higher at Al1; and 1.35 eV higher when split, with one Al between two empty sites, Al1 and Al1, that lie 4.19 Å apart (that Al has 4 O at 1.73 to 1.88 Å). Energies are counted from the vacancy's lowest form. The vacancy's lowest hops are one from Al3 to Al1, of 3.19 Å, with its saddle at 1.24 eV (1.69 in the smaller cell); one from Al2 to Al3, of 2.94 Å along b, at 1.40 eV (2.57 in the smaller cell); one from Al2 to Al3, of 2.93 Å along b, at 1.42 eV (2.48 in the smaller cell); one from Al3 to Al1, of 3.22 Å, at 1.68 eV (2.63 in the smaller cell); one from Al2 to the split form on Al1/Al1, in which 2 atoms move together, by 3.22 and 0.90 Å, at 1.69 eV (2.67 in the smaller cell). Of 37 candidate hops, 13 were followed to a saddle, and 1 of those proved to be several hops in a row. As the potential relaxes them, without DFT, the hops that it followed to a saddle cross the crystal along b at 1.42 eV, which fails a check and may be far off. That figure doesn't count as a value. Halfway along, and roughly relaxed by the potential in the smaller cell, 3 hops whose saddles weren't reached lie at 0.26 eV (though its saddle is probably over 0.75), 0.44 eV (though its saddle is probably over 0.75) and 1.06 eV. The search broke down there, so that is no result. Their bands had their highest images at 10.68 eV, 38.10 eV and 33.19 eV when given up, which is no result either. The search was then repeated with PET-OMat as the potential. As the potential relaxes them, without DFT, the hops that it followed to a saddle cross the crystal along b at 1.53 eV, which fails a check and may be far off. That figure doesn't count as a value. Halfway along, and roughly relaxed by the potential in the smaller cell, one hop whose saddle wasn't reached lies at 2.54 eV. The search broke down there, so that is no result. Its band had its highest image at 2.55 eV when given up, which is no result either. Every barrier, place, length and energy here, but the perfect crystal's, comes from structures that the learned potential relaxed and DFT didn't. Fixed settings of the search for hops, unless a run says otherwise: BFGS relaxes the defect's forms to 0.015 eV/Å or for 150 steps, whichever comes first. A band starts with 5 to 9 images between its ends, and has springs of 1 eV/Å² and the improved tangent. FIRE moves it to 0.3 eV/Å or for 25 steps, and then, with its top image climbing and looser limits for the others, to 0.04 eV/Å or for 80 steps. A band that passes a resting place is split there. A top image that hasn't settled is then moved on its own, by BFGS. A hop is given up if its ends relax to other places, if over 0.12 eV/Å is left on its top image, or if an atom jumps over 2.2 Å between images. In a larger cell BFGS relaxes each form and saddle to 0.01 eV/Å or for 110 steps, with a saddle kept from moving along its band. Any band still running 120 minutes into the search is stopped, and so is any relaxation at 180 minutes. Within one search, any second potential only recalculates the energies, with no atom moved, and its figures aren't given here.", "In hindsight, the atoms don't move in step in the hop whose moves are 3.22 and 0.90 Å, though they're said to move together. At the top of its path, at least one of them has under a third of the fastest one's pace, for the length of its move."]}, "run_times": {"this_calculation": ["The learned potential PET-MAD, relaxations and nudged elastic bands for a vacancy's hops (79 atoms, at least 13 paths, minima and saddles relaxed again with 319 atoms): 62 min on 16 vCPUs (AMD EPYC).", "The learned potential PET-OMat, relaxations and nudged elastic bands for a vacancy's hops (79 atoms, at least 16 paths, minima and saddles relaxed again with 319 atoms): 24 min on 16 vCPUs (AMD EPYC).", "Together these used 23 vCPU-hours."]}}